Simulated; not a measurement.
{"formula": "Y4Rh2CuGa", "space_group": "P4/mmm", "property": "relaxed structure and formation energy", "method": {"name": "r²SCAN", "program": "dft", "known_error": "On alloys and other crystals with few anions or none in our tests, it missed measured formation enthalpies by 0.05 eV per atom and volumes by 1.5% on average. Its competing phases and elements may have used any of our builds. Put on one zero, their energies agreed within 0.13 meV per atom in nine of ten, but about one magnetic run in fifty ended in another state."}, "notes": ["A learned potential took the relaxation's first steps, and DFT finished it. No distortion of lower symmetry was looked for, except any that an order of spins or orbitals brings, so the crystal may be unstable against one.", "The hull is built from a list of measured and predicted phases of these elements, in the same method. Most of those were relaxed by a learned potential and then loosely by DFT, which in a few left the potential's cell as it was.", "In our tests the cohesive energies of 22 transition metals missed by 0.4 eV per atom on average, and a compound carries its elements' errors in proportion.", "The states at the Fermi level are averaged over about 0.1 eV.", "A label such as Rh1 counts that element's sites, in the structure's order.", "The formation energy is relative to hcp Y (ferromagnetic in r²SCAN, unlike the real metal; the moments lower that metal by about 40 meV per Y atom), fcc Rh, fcc Cu and α-Ga.", "Our list of phases has no other structure of this formula, so none was compared."], "values": {"formation_energy_eV_per_atom": -0.633, "energy_above_hull_meV_per_atom": 68, "cohesive_energy_eV_per_atom": 4.9, "band_gap_eV": 0.0, "states_at_fermi_level_per_eV_per_atom": 0.6, "unenhanced_sommerfeld_coefficient_mJ_per_K2_per_mol_of_atoms": 1.41, "density_g_per_cm3": 6.91, "volume_Å3_per_atom": 20.87, "magnetic_order": "none", "dimensions_of_bonding": 3, "is_polar": false, "nearest_neighbours_Å": {"Y–Cu": 2.99, "Y–Rh": 2.99, "Y–Ga": 3.02}, "neighbours": {"Y": "4 Rh (2 at 2.99 and 2 at 3.02 Å), 2 Cu at 2.99 Å, 2 Ga at 3.02 Å and 6 Y (1 at 3.42, 4 at 3.46 and 1 at 3.55 Å)", "Rh1": "8 Y at 3.02 Å, 4 Ga at 3.46 Å and 2 Cu at 3.48 Å", "Rh2": "8 Y at 2.99 Å, 4 Cu at 3.46 Å and 2 Ga at 3.48 Å", "Cu": "8 Y at 2.99 Å and 6 Rh (4 at 3.46 and 2 at 3.48 Å)", "Ga": "8 Y at 3.02 Å and 6 Rh (4 at 3.46 and 2 at 3.48 Å)"}, "lowest_mixture_of_other_formulas": [{"formula": "Y2RhCu", "space_group": "P2_1/m", "share_of_atoms": 0.5, "formation_energy_eV_per_atom": -0.583, "structure_is_from": "OQMD"}, {"formula": "YGa", "space_group": "Cmcm", "share_of_atoms": 0.25, "formation_energy_eV_per_atom": -0.764, "structure_is_from": "the Materials Project"}, {"formula": "YRh", "space_group": "Pm-3m", "share_of_atoms": 0.25, "formation_energy_eV_per_atom": -0.874, "structure_is_from": "the Materials Project"}], "energy_above_that_mixture_meV_per_atom": 68}, "structure": {"cell": {"a": 4.895, "c": 6.97}, "sites": [["Y", "4i", 0, 0.5, 0.2548], ["Rh", "1a", 0, 0, 0], ["Rh", "1d", 0.5, 0.5, 0.5], ["Cu", "1b", 0, 0, 0.5], ["Ga", "1c", 0.5, 0.5, 0]], "relaxed_in": "r²SCAN", "before_relaxation": {"source": "a calculated one from the Open Quantum Materials Database", "space_group": "P4/mmm", "cell": {"a": 4.926, "c": 7}, "sites": [["Y", "4i", 0, 0.5, 0.2536], ["Rh", "1a", 0, 0, 0], ["Rh", "1d", 0.5, 0.5, 0.5], ["Cu", "1b", 0, 0, 0.5], ["Ga", "1c", 0.5, 0.5, 0]]}}, "notes_on_the_results": {"notes": ["No lower state came from starting with parallel or opposed spins."]}, "run_times": {"relaxation_and_ground_state": ["The learned potential PET-MAD, first guess at the structure, which DFT may not use (8 atoms): 13 s on 4 vCPUs (AMD EPYC).", "r²SCAN single point, 13 runs: from 7 s (8 atoms, 200 k-points, light settings) to 40 s (16 atoms, 5×5×5 k-mesh, spin-polarised, light settings) on 4 vCPUs (AMD EPYC), summing to 3.4 min.", "r²SCAN single point, 2 runs (16 atoms, spin-polarised, light settings): 11 s (96 k-points) and 20 s (128 k-points) on 16 vCPUs (AMD EPYC).", "r²SCAN relaxation (8 atoms, 256 k-points, 4 steps): 17 s on 4 vCPUs (AMD EPYC).", "r²SCAN single point with band energies (8 atoms, 256 k-points, bands at 144 k-points): 20 s on 4 vCPUs (AMD EPYC).", "Together these used 25 vCPU-minutes."]}}